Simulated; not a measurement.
{"material": "PdZn", "structure_type": "space group P4/mmm", "space_group": "P4/mmm (123)", "method": "Plane-wave PAW DFT, on a perfect, fully ordered crystal. r²SCAN, PBEsol and RPBE each relaxed it at 0 K within its space group, and searched its primitive cell for a lower electronic or magnetic state. Each keeps its own lattice. The main method is r²SCAN, whose lattice and moments any further method takes, with no such search. Spin–orbit coupling is left out unless it's named. Each film or square line is a flawless single crystal at 295 K, with the bulk's bands, and with walls that are assumed to scatter every electron diffusely. Grain boundaries, liners, surface states and confinement are left out, so the narrowest widths only show that model's limit. It's solved in the relaxation-time approximation, in which each state takes the transport time of the nearest patch of the Fermi surface in the bulk's full Boltzmann solution for scattering by phonons. A mean is over 192 evenly spread orientations, as for long grains in series.", "lab_check": "This model passed its lab check on elemental metals' films. With diffuse faces the main method differed from 16 measured rises in resistivity of thin single-crystal films, of 6 elemental metals and nearly all from one laboratory, by 39% on average (12 too low), where our limit for passing is 50%, and gave about half of the one magnet's. It differed from 12 less certain values by a factor of 1.5 on average. An earlier study of this model missed a stricter limit on more films. Lines are unchecked. No compound has a firm check.", "conventional_cell_by_method": {"r²SCAN": {"a_A": 2.8838, "c_A": 3.3491}, "PBEsol": {"a_A": 2.8604, "c_A": 3.3501}, "RPBE": {"a_A": 2.9376, "c_A": 3.4502}}, "primitive_cell_in_r²SCAN": {"vectors_A": [[2.8838, 0.0, 0.0], [0.0, 2.8838, 0.0], [0.0, 0.0, 3.3491]], "fractional_sites": [["Pd", 0.0, 0.0, 0.0], ["Zn", 0.5, 0.5, 0.5]]}, "largest_difference_from_a_fuller_solution_on_the_Cartesian_axes_at_5_to_20_nm_percent": {"r²SCAN": 0.9, "PBEsol": 1.1, "RPBE": 1.3, "r²SCAN with spin–orbit coupling": 1.0}, "widths_nm": [2, 3, 4, 5, 7, 10, 15, 20, 30, 50], "mean_resistivity_uohm_cm": {"r²SCAN": {"bulk": 4.11, "film": [28.9, 21.6, 17.7, 15.3, 12.4, 10.1, 8.19, 7.19, 6.16, 5.3], "line": [64.6, 44.7, 34.7, 28.7, 21.7, 16.5, 12.3, 10.2, 8.14, 6.45]}, "PBEsol": {"bulk": 3.88, "film": [28.5, 21.2, 17.4, 15.0, 12.1, 9.82, 7.94, 6.95, 5.92, 5.07], "line": [64.4, 44.5, 34.5, 28.4, 21.5, 16.2, 12.1, 10.0, 7.91, 6.22]}, "RPBE": {"bulk": 4.52, "film": [30.9, 23.0, 18.9, 16.3, 13.3, 10.8, 8.8, 7.75, 6.66, 5.76], "line": [68.1, 47.2, 36.6, 30.3, 23.0, 17.5, 13.1, 10.9, 8.72, 6.96]}, "r²SCAN with spin–orbit coupling": {"bulk": 4.16, "film": [29.0, 21.7, 17.8, 15.4, 12.5, 10.2, 8.25, 7.25, 6.21, 5.36], "line": [64.8, 44.9, 34.8, 28.8, 21.8, 16.5, 12.4, 10.3, 8.2, 6.51]}}, "least_and_most_of_the_orientations_tried_in_r²SCAN_uohm_cm": {"film": {"5 nm": [6.72, 29.7], "10 nm": [5.12, 17.8], "20 nm": [4.09, 11.3]}, "line": {"5 nm": [15.1, 46.9], "10 nm": [9.66, 26.1], "20 nm": [6.37, 15.4]}}, "by_top_face_in_r²SCAN_uohm_cm": {"(001), with the current along [100]": {"film": {"5 nm": 29.7, "10 nm": 17.8, "20 nm": 11.3}, "line": {"5 nm": 46.9, "10 nm": 26.1, "20 nm": 15.4}}, "(001), with the current at right angles to [100]": {"film": {"5 nm": 29.7, "10 nm": 17.8, "20 nm": 11.3}, "line": {"5 nm": 46.9, "10 nm": 26.1, "20 nm": 15.4}}, "(100), with the current along [010]": {"film": {"5 nm": 26.3, "10 nm": 16.0, "20 nm": 10.4}, "line": {"5 nm": 46.9, "10 nm": 26.1, "20 nm": 15.4}}, "(100), with the current at right angles to [010]": {"film": {"5 nm": 11.2, "10 nm": 7.18, "20 nm": 4.96}, "line": {"5 nm": 17.6, "10 nm": 10.3, "20 nm": 6.55}}, "(110), with the current along [001]": {"film": {"5 nm": 6.72, "10 nm": 5.12, "20 nm": 4.09}, "line": {"5 nm": 17.2, "10 nm": 10.1, "20 nm": 6.37}}, "(110), with the current at right angles to [001]": {"film": {"5 nm": 9.46, "10 nm": 7.34, "20 nm": 6.12}, "line": {"5 nm": 38.3, "10 nm": 21.4, "20 nm": 12.8}}, "(101), with the current along [010]": {"film": {"5 nm": 16.0, "10 nm": 11.4, "20 nm": 8.58}, "line": {"5 nm": 46.2, "10 nm": 25.6, "20 nm": 15.1}}, "(101), with the current at right angles to [010]": {"film": {"5 nm": 9.3, "10 nm": 6.66, "20 nm": 5.16}, "line": {"5 nm": 25.6, "10 nm": 14.5, "20 nm": 8.92}}, "(111), with the current along [1-10]": {"film": {"5 nm": 17.9, "10 nm": 11.5, "20 nm": 8.16}, "line": {"5 nm": 39.0, "10 nm": 21.8, "20 nm": 13.1}}, "(111), with the current at right angles to [1-10]": {"film": {"5 nm": 10.8, "10 nm": 7.4, "20 nm": 5.42}, "line": {"5 nm": 15.1, "10 nm": 9.66, "20 nm": 6.64}}}, "mean_resistivity_of_a_10_nm_line": {"range_across_methods_as_percent_of_their_mean": 7.4, "over_copper's_in_the_same_functional": {"r²SCAN": 2.03, "PBEsol": 2.02, "RPBE": 2.01, "r²SCAN with spin–orbit coupling": 2.04}}, "mean_resistivity_of_a_5_nm_line": {"range_across_methods_as_percent_of_their_mean": 6.5, "over_copper's_in_the_same_functional": {"r²SCAN": 1.98, "PBEsol": 1.98, "RPBE": 1.96, "r²SCAN with spin–orbit coupling": 1.98}}, "run_times": ["r²SCAN relaxation of the crystal, with a search for lower electronic states, in the DFT code (2 atoms): 34 s on 32 vCPUs (Intel Xeon).", "PBEsol relaxation of the crystal, with a search for lower electronic states, in the DFT code (2 atoms): 20 s on 32 vCPUs (AMD EPYC).", "RPBE relaxation of the crystal, with a search for lower electronic states, in the DFT code (2 atoms): 29 s on 32 vCPUs (AMD EPYC 9755).", "r²SCAN phonons and phonon-limited resistivity, in the DFT code (2 atoms): 35 s on one H100.", "PBEsol phonons and phonon-limited resistivity, in the DFT code (2 atoms): 250 s on 32 vCPUs (AMD EPYC 9755).", "RPBE phonons and phonon-limited resistivity, in the DFT code (2 atoms): 141 s on 32 vCPUs (AMD EPYC).", "r²SCAN with spin–orbit coupling phonons and phonon-limited resistivity, in the DFT code (2 atoms): 79 s on one H100."]}